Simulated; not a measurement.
{"formula": "LaAgZnF6", "space_group": "P4_2nm", "property": "band gap", "method": {"name": "HSE06, without phonons or spin–orbit coupling, but for the values that name the coupling", "program": "dft"}, "notes": ["HSE06's band edges were sought on its k-mesh, at points where the ground state's bands lie at or near their edges, and where its own levels pointed to a narrower gap. So a place that symmetry doesn't fix is usually taken from those bands, and is only rough.", "Coordinates of k are in the reciprocal axes of the conventional cell."], "values": {"band_gap_eV": 4.65, "gap_type": "indirect", "valence_top_at": "near k = (0.22, 0.22, 0)", "conduction_bottom_at": "Γ", "least_direct_gap_eV": 4.78, "least_direct_gap_at": "Γ", "band_gap_with_spin_orbit_eV": 4.59}, "structure": {"cell": {"a": 5.246, "c": 10.471}, "sites": [["Ag", "2a", 0, 0, 0], ["La", "2a", 0, 0, 0.3271], ["Zn", "2a", 0, 0, 0.6643], ["F", "4c", 0.1789, 0.1789, 0.5143], ["F", "4c", 0.188, 0.188, 0.806], ["F", "4c", 0.2288, 0.2288, 0.1738]], "relaxed_in": "r²SCAN", "starting_structure": "a calculated one from the Alexandria database"}, "ground_state": {"method": "r²SCAN", "program": "dft", "energy_above_hull_meV_per_atom": 128, "band_gap_eV": 3.13, "magnetic_order": "none"}, "notes_on_the_results": {"notes": ["The gap with spin–orbit coupling is HSE06's, less the 0.06 eV that the coupling takes from the gap in r²SCAN on this structure."], "on_the_method": {"known_error": "In our tests on ten ionic halides to which it gave 4 to 6 eV, HSE06 was 1.1 to 2.6 eV narrower than the measured band gap."}}, "run_times": {"this_property": ["HSE06 single point with band energies (18 atoms, 18 k-points, bands at 5 k-points): 18 s on 16 vCPUs (AMD EPYC).", "r²SCAN+SOC single point with band energies (18 atoms, 36 k-points, with a search for the band edges over many further k-points): 51 s on 16 vCPUs (AMD EPYC).", "Together these used 18 vCPU-minutes.", "Of these, the runs added for a study of the band edges with spin–orbit coupling (methods run: r²SCAN+SOC) used 14 vCPU-minutes.", "A calculation may also rest on runs that weren't added for it."]}}